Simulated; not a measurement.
{"formula": "HfS2", "space_group": "P-3m1", "property": "vacancy", "of": {"defect": "Hf vacancy", "charge": 0}, "method": {"name": "r²SCAN+rVV10 supercell, relaxed in a fixed cell", "program": "dft", "known_error": "In 25 pure metals the vacancy's energy was 0.3 eV from the measured one on average and up to 1.1 eV off, and five vacancies other than O's in compounds with a gap were 0.2 to 1.1 eV too low; no alloy or metallic compound was checked, and of magnetic compounds only two oxides, whose O vacancies were 0.3 and 0.9 eV too high."}, "notes": ["Those differ slightly, which adds to the error of any difference between the runs, and can by itself fail a check.", "It is in a supercell of 72 atoms that repeats every 11.8 Å.", "In the compound the chemical potential of Hf is at most its element's, and wherever it is lower, the vacancy costs less by as much.", "Only the neutral defect was calculated, though in a crystal with a gap a charged one may cost less.", "The values leave out spin–orbit coupling.", "The remaining notes are on the crystal's structure and ground state.", "A crystal with this formula and space group has been made, but this one began from another, predicted structure, and needn't have the same arrangement of atoms.", "The gap in r²SCAN+rVV10 is typically 20 to 30% too narrow, by our tests."], "caution": "Some of these results are doubtful; see the notes after them.", "structure": {"cell": {"a": 3.63, "c": 5.88}, "sites": [["Hf", "1a", 0, 0, 0], ["S", "2d", "1/3", "2/3", 0.2446]], "relaxed_in": "r²SCAN+rVV10", "starting_structure": "a guess, made by putting other elements into another crystal's structure, and relaxing or resizing it with learned potentials"}, "values": {"formation_energy_with_its_atom_put_in_its_element_eV": 8.34, "element_as": "hcp Hf (space group P6_3/mmc)", "change_of_net_moment_muB": 0.0}, "ground_state": {"method": "r²SCAN+rVV10", "program": "dft", "energy_above_hull_meV_per_atom": 0, "magnetic_order": "none"}, "notes_on_the_results": {"notes": ["With no atom moved, it would take 10.66 eV in a run without spin, and perhaps far less with spin.", "Relaxing moves the nearest atoms: 6 S by between 1.63 Å inwards and 0.10 Å outwards. The distances that shorten by 0.4 Å or more, to under 3.6 Å, are 2 S–S from 3.56 to 2.12 Å, 2 S–S from 3.63 to 3.18 Å and 1 S–S from 5.08 to 3.34 Å.", "The crystal's gap in r²SCAN+rVV10 is 1.33 eV, and the vacancy leaves no level deep in it, and no free electrons or holes.", "A learned potential (PET-OMat) gave DFT its first guess. It also pushed the atoms around this vacancy to look for other minima, and the lowest that it reached in that way led DFT to the form that counts. Such a search can miss a still lower one. Four further starting structures for DFT had a new bond or two between the vacancy's anions. Those gave no clearly lower form. Also relaxed: the same site from a starting structure with bonded anions, 0.20 eV higher (its largest move is S's 0.74 Å and its shortest new contact is S–S at 2.13 Å); the same site from a starting structure with bonded anions, 0.68 eV higher (its largest move is S's 0.94 Å and its shortest new contact is S–S at 2.14 Å); the same site from a starting structure with bonded anions, 0.88 eV higher (its largest move is S's 0.79 Å and its shortest new contact is S–S at 2.11 Å); the same site from a starting structure with bonded anions, 1.61 eV higher; the same site from the undistorted crystal, 1.66 eV higher.", "The remaining notes are on the crystal's structure and ground state.", "The crystal's relaxation began in space group P-3m1 with 9 atoms in the primitive cell, and ended within 0.03 Å of a smaller cell in that group.", "Only estimates put some other structures of this formula higher, so one may still be lower. They rest on stored DFT results in the DFT code's r²SCAN, shifted by a fit to the scale of the DFT code's r²SCAN+rVV10. Only the shift depends on structures that a learned potential relaxed."]}, "run_times": {"this_property": ["The learned potential PET-OMat, relaxations of a supercell with a vacancy (71 atoms, 1 defect position): 44 s on 16 vCPUs (AMD EPYC).", "r²SCAN+rVV10 relaxation in a fixed cell, 9 runs (2×2×2 k-mesh): from 49 s (71 atoms, 6 steps) to 2.1 min (71 atoms, 11 steps) on 16 vCPUs (AMD EPYC), summing to 13 min.", "r²SCAN+rVV10 single point, 14 runs (71 atoms): from 40 s (2×2×2 k-mesh) to 77 s (2×2×2 k-mesh, spin-polarised) on 16 vCPUs (AMD EPYC), summing to 14 min.", "r²SCAN+rVV10 single point, 2 runs (3 atoms): 5 s (192 k-points) and 6 s (288 k-points) on 4 vCPUs (AMD EPYC).", "r²SCAN+rVV10 single point, 2 runs (71 atoms, 2×2×2 k-mesh, spin-polarised): 4.2 to 5.3 min each on 16 vCPUs (AMD EPYC).", "Together these used 10 vCPU-hours.", "Its runs, timed or not, include those on the perfect crystal, but not any shared ones behind its element's energy."]}}